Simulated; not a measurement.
{"formula": "AgMgGaSe3", "space_group": "Cm", "property": "Seebeck coefficient against doping and temperature", "of": {"carriers": "holes"}, "method": {"name": "Boltzmann equation at a constant relaxation time, on HSE06's bands with spin–orbit coupling, as our own script fitted them to its levels and r²SCAN's", "program": "The DFT code and BoltzTraP2 26.3.1", "known_error": "In our tests on 16 doped crystals with gaps under 1 eV in r²SCAN, it missed 66 measured coefficients by 20 μV/K in the median, and nine in ten by under 70."}, "notes": ["BoltzTraP2 interpolated the bands from 463 k-points that symmetry leaves distinct, and misses further points near the edges by about 1 meV.", "Each mass is that of one parabolic band with as many holes and the same conductivity or Seebeck coefficient.", "While one sign of carrier conducts, the coefficient depends on how the relaxation time changes with energy, and not on its length. The second set of values has scattering in proportion to the density of states, which in doped crystals missed measurements by more, nearly always falling short, and sometimes had the wrong sign.", "The highest power factor is sought among the dopings of 10¹⁷ to 10²¹ per cm³ that give the coefficient the carriers' own sign, and leave the Fermi level within 0.5 eV of the gap.", "Doping only moves the Fermi level in the static crystal's bands, which is crude at 10²¹ per cm³. Phonon drag and polarons are left out, and whether the crystal can be so doped or so heated isn't calculated.", "The remaining notes are on the crystal's structure and ground state.", "r²SCAN+rVV10 puts Cu's and Ag's filled d levels too high, so such a compound's gap is typically 0.6 to 1.1 eV too narrow, and can close."], "caution": "Some of these results are doubtful; see the notes after them.", "values": {"net_doping_per_cm3": [1e+18, 1e+19, 1e+20, 1e+21], "seebeck_coefficient_microvolt_per_K": {"300 K": [576, 378, 186, 40], "600 K": [647, 448, 252, 74], "900 K": [683, 486, 288, 99]}, "seebeck_coefficient_with_scattering_by_density_of_states_microvolt_per_K": {"300 K": [530, 334, 156, 17], "600 K": [614, 416, 222, 56], "900 K": [618, 459, 263, 88]}, "seebeck_coefficient_by_axis_microvolt_per_K": {"best conducting": {"300 K": [576, 379, 188, 42], "600 K": [649, 451, 255, 79], "900 K": [688, 490, 292, 104]}, "second": {"300 K": [574, 376, 183, 11], "600 K": [630, 431, 232, 26], "900 K": [648, 454, 254, 43]}, "third": {"300 K": [546, 349, 160, 18], "600 K": [616, 418, 222, 32], "900 K": [628, 451, 254, 58]}}, "conductivity_over_relaxation_time_1e18_per_ohm_m_s": {"300 K": [0.037, 0.37, 3.7, 31], "600 K": [0.035, 0.35, 3.5, 29], "900 K": [0.032, 0.32, 3.2, 27]}, "conductivity_over_relaxation_time_by_axis_1e18_per_ohm_m_s": {"best conducting": {"300 K": [0.097, 0.97, 9.8, 84], "600 K": [0.093, 0.93, 9.2, 80], "900 K": [0.086, 0.86, 8.5, 75]}, "second": {"300 K": [0.012, 0.12, 1.2, 7.7], "600 K": [0.011, 0.11, 1.0, 6.4], "900 K": [0.0086, 0.086, 0.83, 5.2]}, "third": {"300 K": [0.0028, 0.028, 0.25, 1.4], "600 K": [0.0021, 0.021, 0.2, 1.2], "900 K": [0.0017, 0.016, 0.16, 0.97]}}, "undoped_seebeck_coefficient_microvolt_per_K": {"900 K": -442}, "undoped_seebeck_coefficient_with_scattering_by_density_of_states_microvolt_per_K": {"900 K": -706}, "undoped_seebeck_coefficient_by_axis_microvolt_per_K": {"best conducting": {"900 K": -214}, "second": {"900 K": -672}, "third": {"900 K": -741}}, "undoped_conductivity_over_relaxation_time_1e18_per_ohm_m_s": {"900 K": 0.0023}, "undoped_conductivity_over_relaxation_time_by_axis_1e18_per_ohm_m_s": {"best conducting": {"900 K": 0.0037}, "second": {"900 K": 0.0018}, "third": {"900 K": 0.0014}}, "undoped_carriers_of_each_sign_per_cm3": {"900 K": 1.3e+16}, "fermi_level_below_the_valence_band_top_eV": {"300 K": [-0.11, -0.05, 0.02, 0.2], "600 K": [-0.27, -0.15, -0.02, 0.19], "900 K": [-0.45, -0.27, -0.08, 0.17]}, "conductivity_mass_in_electron_masses": {"300 K": [0.76, 0.76, 0.75, 0.91], "600 K": [0.8, 0.8, 0.81, 0.97], "900 K": [0.87, 0.88, 0.89, 1.0]}, "seebeck_mass_in_electron_masses": {"300 K": [1.9, 1.9, 1.8, 1.3], "600 K": [1.6, 1.6, 1.6, 1.3], "900 K": [1.5, 1.5, 1.4, 1.2]}, "highest_power_factor_over_relaxation_time_1e10_W_per_m_K2_s": {"300 K": 13, "600 K": 26, "900 K": 36}, "doping_at_that_power_factor_per_cm3": {"300 K": 1e+20, "600 K": 3e+20, "900 K": 4e+20}, "seebeck_coefficient_at_that_power_factor_microvolt_per_K": {"300 K": 156, "600 K": 169, "900 K": 175}, "gap_of_these_bands_eV": 1.3}, "structure": {"cell": {"a": 13.7, "b": 4.051, "c": 6.013, "beta": 115.65}, "sites": [["Ag", "2a", 0, 0, 0], ["Mg", "2a", 0.3271, 0, 0.3167], ["Ga", "2a", 0.6588, 0, 0.6695], ["Se", "2a", 0.1665, 0, 0.4377], ["Se", "2a", 0.4977, 0, 0.7179], ["Se", "2a", 0.8182, 0, 0.0538]], "relaxed_in": "r²SCAN+rVV10", "starting_structure": "a calculated one, made by putting other elements into a structure from the Materials Project or the Crystallography Open Database and relaxing it with the learned potential PET-OMat"}, "ground_state": {"method": "r²SCAN+rVV10", "program": "dft", "energy_above_hull_meV_per_atom": 37, "magnetic_order": "none"}, "notes_on_the_results": {"notes": ["The bands are r²SCAN's, corrected by a fit to HSE06's own levels at 45 k-points. Near the edges the fit misses a point that is left out of it by about 1 meV, on average.", "The bands have a gap of 1.30 eV, against a gap of 0.77 eV in r²SCAN with spin–orbit coupling.", "Within 0.3 eV of their top, the valence bands have maxima at the zone-boundary point k = (1, 0, 0) (one valley). Here k is in the reciprocal axes of the conventional cell. Valleys with a barrier of under 15 meV between them count as one.", "At 900 K and light doping, the undoped crystal's own electrons and holes shrink the second set's values, which then hang on the gap.", "The undoped values hang on the gap, and the coefficient above all on the assumption that electrons and holes have the same relaxation time. At 900 K they hold only for a perfect crystal, since a real one's defects can outnumber so few carriers. At 300 and 600 K the gap is too wide for the sums to give them.", "The values without an axis are for grains of all orientations side by side. In so low a symmetry the axes are the conductivity's principal ones, which are found anew at each doping and temperature. It can conduct under 5% as well along the third as it does at best, so the coefficient there is of little use, and a few carriers of the other sign can set it."]}, "run_times": {"this_property": ["r²SCAN single point, 2 runs (6 atoms): 11 s (64 k-points) and 38 s (243 k-points) on 4 vCPUs (Intel Xeon).", "r²SCAN single point with band energies, 2 runs (6 atoms, 144 k-points): 10 s (bands at 10 k-points) and 66 s (bands at 283 k-points) on 4 vCPUs.", "r²SCAN+SOC single point with band energies, 7 runs (6 atoms, 135 k-points): from 13 s (bands at 70 k-points) to 26 s (bands at 115 k-points) on 16 vCPUs, summing to 2.1 min.", "Gaussian-process model of a hybrid's correction to the bands, 3 runs: 2 s each on 4 vCPUs (AMD EPYC), summing to 6 s.", "HSE06+SOC single point with band energies, 2 runs (6 atoms, 36 k-points, light settings): 2.7 min (bands at 14 k-points) and 3.0 min (bands at 18 k-points) on 16 vCPUs.", "BoltzTraP2, band interpolation and Boltzmann transport (6 atoms, 8 bands, 463 irreducible k-points): 36 s on 4 vCPUs (AMD EPYC).", "BoltzTraP2, band interpolation and search for valleys (6 atoms, 8 bands, 463 irreducible k-points): 23 s on 4 vCPUs (AMD EPYC).", "Together these used 2.3 vCPU-hours."]}}